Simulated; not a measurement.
{"formula": "AuInSnSe3", "space_group": "Cmcm", "property": "Mössbauer parameters", "of": {"nucleus": "197Au"}, "method": {"name": "r²SCAN+rVV10", "program": "dft", "known_error": "Those of linear gold(I) were 11 to 38% too small, and those of square-planar gold(III) up to 1.9 mm/s off, most of all where the measured one is near zero."}, "notes": ["Spin–orbit coupling is left out, which can move the gradients at and beside Au, In and Sn. In our tests it moved some heavy elements' by next to nothing, and Bi's in Bi₂Se₃ by over half."], "caution": "The crystal's structure or ground state is in some doubt; see the notes after the results.", "structure": {"cell": {"a": 3.977, "b": 14.093, "c": 10.732}, "sites": [["Au", "4c", 0, 0.339, 0.25], ["In", "4a", 0, 0, 0], ["Sn", "4c", 0, 0.6898, 0.25], ["Se", "4c", 0, 0.0508, 0.25], ["Se", "8f", 0, 0.3671, 0.0232]], "relaxed_in": "r²SCAN+rVV10", "starting_structure": "a calculated one from the Open Quantum Materials Database"}, "values": {"sites": {"Au": {"isomer_shift_mm_per_s": null, "quadrupole_splitting_mm_per_s": -3.82, "Vzz_1e21_V_per_m2": -35.9, "asymmetry": 0.1, "Vzz_axis": "along c (towards a neighbouring Se)"}}}, "ground_state": {"method": "r²SCAN+rVV10", "program": "dft", "energy_above_hull_meV_per_atom": 29, "magnetic_order": "none"}, "notes_on_the_results": {"notes": ["The parameters are for atoms at rest. Velocities are for the γ ray of 77.3 keV. The splitting has the sign of eQVzz, for the ground level's tabulated quadrupole moment Q of +547 mb (Stone, IAEA, INDC(NDS)-0833, 2021).", "At Au the isomer shift comes out as +1.92 mm/s.", "By Löwdin's projections in the DFT code, Au's d orbitals hold 9.66 electrons, and dxy + dx²−y² − (dxz + dyz)/2 − dz² is +0.15, with z along the axis of Vzz. These counts move charge from anions to cations, so they compare only between sites with like neighbours, and to about 0.03 electron. A positive imbalance makes Vzz more positive, but uneven p orbitals, which aren't counted, often outweigh it.", "The isomer shift is against a source in Pt, from the density at the nucleus by a straight line that is fitted to the measured shifts of 12 sites. It misses those by nearly a fifth of their range, so the shift isn't given as a value.", "The remaining notes are on the crystal's structure and ground state.", "In r²SCAN+rVV10, a gap as narrow as this crystal's is often half the real one, or less."]}, "run_times": {"this_property": ["r²SCAN+rVV10 single point with electric field gradients (12 atoms, 144 k-points): 60 s on 4 vCPUs (Intel Xeon).", "r²SCAN+rVV10 single point (12 atoms, 144 k-points): 39 s on 4 vCPUs (AMD EPYC).", "Together these used 6.6 vCPU-minutes."]}}